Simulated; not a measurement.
{"film": "amorphous In–Ga–Zn oxide (In:Ga:Zn = 2:3:1)", "defect": "one added H", "method": "Plane-wave PAW DFT in VASP 6.6.1, with the potentials In_d, Ga_d_GW, Zn, O and H, at 450 eV, in a periodic amorphous cell of about 72 metal atoms, made self-consistent at the one k-point (¼, ¼, ¼). Each run begins with a rough one in PBEsol, which in a charged cell gives a BRMIX warning, as it starts from neutral atoms. Every run is a single point at a structure that r²SCAN relaxed in our DFT code, in a cell that a learned potential had quenched. A defect's structure is a minimum from a search about one site. It needn't be the lowest there, nor its charge the stable one. The cell has one defect for about 100 O, and a uniform background cancels any charge. Its O are matched to the perfect film's by the least movement, which also names any vacant site, and a distance from the defect is from the nearest of that site and its H. r²SCAN and LAK are meta-GGAs, and HSE06 is a screened hybrid. A quadrupole coupling, as NMR sees it, is C_Q = eQV_zz/h, where V_zz is the largest principal value in size of the electric field gradient at the nucleus, with the atoms at rest and no spin. η is that tensor's asymmetry, from 0 to 1, and near 1 the sign of C_Q means little. Q is 2.85783 for ²H, −25.58 for ¹⁷O, 772 for ¹¹⁵In, 107 for ⁷¹Ga and 122 for ⁶⁷Zn, in mb (Pyykkö, Mol. Phys. 116, 1328, 2018), the last good to 8%. The cores are frozen, so their polarisation is left out. The atoms described are any H, any hydroxyl's O, the nearest metal to any H on metal and, where electrons are trapped, the nearby metal or pair of metals whose spheres gain most s electrons in r²SCAN. Beside an H, those must also match the metals that hold the electrons in our DFT code. If that leaves no O or no metal, the most changed one is added, which is that within 4 Å whose 1s level the defect moves most, up or down. In, Ga and Zn count as bonded to O within 2.65, 2.35 and 2.5 Å, and to H within 2.45, 2.2 and 2.25, and H to O within 1.3.", "film's_making": "The film is modelled by 8 cubic, periodic and stoichiometric cells of 174 atoms, with no surface and no hydrogen of their own. A learned potential cooled each from a melt, at 10 K/ps from 1,900 to 700 K, at no pressure. r²SCAN relaxed the cells to zero pressure, though a cube keeps a shear stress of about 1 GPa, and aged them: it put a vacancy (neutral, and +2) or a proton at each O, or a hydride beside each metal atom, relaxed, undid that and relaxed again, and kept any form that was over 0.04 eV lower with no O–O or metal–metal bond. A wider search can still find lower ones. A sputtered or ALD film isn't made so, and its structure may differ.", "known_errors": "Against PySCF's r²SCAN with all electrons in 11 small molecules, the gradients at In, Ga and Zn were on average 10 to 12% too small with the usual potentials, and 2 to 4% with semicore ones, which free the next s and p shells. With either they were about 4% too small at O, and 3% too large at H. In four cells of amorphous InGaZnO₄, semicore potentials raised In's by 10%, Ga's by 9% and Zn's by 4%. No value here is corrected for that. In five defects' cells with the usual potentials, a cutoff of 600 eV or four k-points moved an element's in r²SCAN by under 1% on average. No larger cell was tried, and no second code has repeated a film.", "lab_check": "Against seven measured couplings of Zn, Ga and O in crystalline oxides and hydroxides, r²SCAN's median miss was 20%, which misses our bar of 15%, LAK's 20% and HSE06's 18%. r²SCAN's were 20 to 26% too small at three Ga, 43% at the one Zn, and up to 17% too large at three O. With semicore potentials, which we tried afterwards, its median miss was 18%. We found none at In or H, or in a film.", "series": "Quadrupole couplings: added H atoms in amorphous In–Ga–Zn oxide (In:Ga:Zn = 2:3:1)", "cell": {"name": "cell 8, site 117", "atoms_with_no_defect": "In24 Ga36 Zn12 O102", "side_Å": 12.92, "film's_density_g/cm³": 5.81}, "charge": "−1", "hydrogen_is": "a hydroxyl", "atoms_within_4_Å_of_the_defect_or_described_below,_by_their_numbers_in_this_cell,_xyz_in_Å": "H 174: 0.00 0.00 0.00; O 163: -0.53 -0.85 0.02; O 122: 0.97 1.07 0.82; Zn 64: -0.04 -0.50 2.11; In 7: 1.29 -2.00 -0.45; In 14: -0.58 2.41 0.78; In 6: -2.67 -0.42 -0.64; O 117: -2.17 1.80 -0.50; O 172: -1.34 1.03 2.34; O 93: 1.78 -1.77 1.65; O 142: 0.24 2.53 -1.71; O 116: -2.09 0.12 -2.52; Ga 57: -1.22 1.77 -2.55; O 91: 1.86 -0.36 -2.98; O 160: -3.34 -0.61 1.29; O 89: 3.16 1.33 -1.24; In 21: 2.15 1.91 2.31; O 113: -2.38 -2.61 -1.28; O 88: 1.20 0.31 3.56; O 135: 0.34 -3.82 0.05; In 17: 1.90 1.76 -2.93; O 82: -1.40 -1.67 3.26", "about_this_form": ["Its H is bonded as at charge +1, and metals nearby trap the two further electrons. Except in Ga-rich films with no In, such forms nearly always lie over their site's form at +1 in HSE06, even with the Fermi level at the conduction edge."], "nuclei": [{"nucleus": "²H of atom 174", "is": "a hydroxyl's H", "neighbours_(and_how_many_O_each_metal_has)": "nearest O at 1.001 and 1.66 Å; its O has Zn at 2.18 Å (6 O), In at 2.20 Å (3 O), In at 2.28 Å (6 O)", "C_Q_MHz": {"r²SCAN": 0.194, "LAK": 0.191, "HSE06": 0.195}, "η": {"r²SCAN": 0.08, "LAK": 0.09, "HSE06": 0.08}}, {"nucleus": "¹⁷O of atom 163", "is": "a hydroxyl's O", "neighbours_(and_how_many_O_each_metal_has)": "Zn at 2.18 Å (6 O), In at 2.20 Å (3 O), In at 2.28 Å (6 O); H at 1.001 Å", "from_the_defect_Å": 1.0, "in_the_perfect_film": "In at 2.06 Å (5 O), Ga at 2.08 Å (5 O), Zn at 2.09 Å (5 O), In at 2.22 Å (6 O)", "moved_from_there_Å": 0.71, "in_the_perfect_film_in_r²SCAN": {"C_Q_MHz": -1.72, "η": 0.41}, "C_Q_MHz": {"r²SCAN": -4.08, "LAK": -4.42, "HSE06": -4.06}, "η": {"r²SCAN": 0.75, "LAK": 0.61, "HSE06": 0.82}}, {"nucleus": "¹¹⁵In of atom 7", "is": "a metal with a share of the trapped electrons", "neighbours": "O at 2.11, 2.17 and 2.20 Å; nearest metal In at 2.98 Å", "from_the_defect_Å": 2.42, "in_the_perfect_film": "O at 2.01, 2.06, 2.08, 2.16 and 2.58 Å; nearest metal Zn at 2.79 Å", "moved_from_there_Å": 0.99, "s_electrons_gained_in_r²SCAN": 0.21, "in_the_perfect_film_in_r²SCAN": {"C_Q_MHz": -288, "η": 0.52}, "C_Q_MHz": {"r²SCAN": -348, "LAK": -364, "HSE06": -368}, "η": {"r²SCAN": 0.28, "LAK": 0.27, "HSE06": 0.27}}], "other_atoms_within_4_Å": {"columns": "the atom (and its neighbours), its distance from the defect in Å, C_Q in MHz in the perfect film in r²SCAN, the same here in r²SCAN, LAK and HSE06, and η here in r²SCAN", "rows": ["O 122 (In2Zn, was In3) 1.66 5.28 4.37 4.09 4.53 0.47", "Zn 64 (6 O, was 5 O) 2.17 -6.0 3.9 3.9 4.0 0.75", "In 14 (7 O) 2.60 145 192 191 202 0.73", "In 6 (6 O) 2.78 -276 -382 -380 -401 0.21", "O 117 (In2Ga2) 2.87 2.38 2.46 2.35 2.59 0.40", "O 172 (In2GaZn) 2.88 2.39 -2.44 -2.34 -2.49 0.96", "O 93 (InGa2Zn) 3.00 6.05 6.54 6.16 6.77 0.50", "O 142 (In2Ga2) 3.06 -3.09 3.32 3.14 3.47 0.87", "O 116 (InGa2Zn) 3.27 4.19 4.20 3.92 4.37 0.46", "Ga 57 (5 O) 3.34 22.2 -16.9 -17.0 -17.4 0.88", "O 91 (In2Ga, was In3) 3.53 4.44 4.62 4.25 4.93 0.66", "O 160 (InGa2) 3.63 5.33 5.67 5.31 5.84 0.25", "O 89 (In2Ga) 3.65 6.12 5.72 5.37 5.93 0.69", "In 21 (6 O) 3.69 -145 -188 -185 -200 0.61", "O 113 (InGa2) 3.76 4.53 5.02 4.64 5.29 0.35", "O 88 (In2GaZn) 3.77 3.85 -4.16 -3.96 -4.34 0.75", "O 135 (InGa2) 3.84 4.75 5.43 5.07 5.62 0.44", "In 17 (6 O) 3.91 226 -156 -155 -163 0.21", "O 82 (InGa2Zn) 3.92 -1.93 2.47 2.30 2.56 0.75"]}, "run_times": ["r²SCAN ground state, with core levels and field gradients, in VASP, 2 runs (174 to 175 atoms): 685 to 953 s each on 16 vCPUs (AMD EPYC, Intel Xeon).", "LAK ground state, with core levels and field gradients, in VASP (175 atoms): 713 s on 16 vCPUs (Intel Xeon).", "HSE06 ground state, with core levels and field gradients, in VASP (175 atoms): 2,627 s on 16 vCPUs (AMD EPYC)."]}